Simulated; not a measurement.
{"formula": "Fe4Ni5", "space_group": "Immm", "property": "relaxed structure and formation energy", "method": {"name": "r²SCAN", "program": "dft", "known_error": "On magnetic metals in our tests, it missed measured formation enthalpies by 0.08 eV per atom and volumes by 2% on average. Its competing phases and elements may have used any of our builds. Put on one zero, their energies agreed within 0.13 meV per atom in nine of ten, but about one magnetic run in fifty ended in another state."}, "notes": ["A learned potential took the relaxation's first steps, and DFT finished it. No distortion of lower symmetry was looked for, except any that an order of spins or orbitals brings, so the crystal may be unstable against one.", "The hull is built from a list of measured and predicted phases of these elements, in the same method. Most of those were relaxed by a learned potential and then loosely by DFT, which in a few left the potential's cell as it was.", "In our tests the cohesive energies of 22 transition metals missed by 0.4 eV per atom on average, and a compound carries its elements' errors in proportion.", "The states at the Fermi level are averaged over about 0.1 eV.", "A label such as Ni1 counts that element's sites, in the structure's order.", "The formation energy is relative to ferromagnetic bcc Fe and ferromagnetic fcc Ni.", "r²SCAN puts the magnetic metals Cr, Fe and Co too low in energy beside many of their compounds, so one that has been made can seem unstable, most of all where that element is among its competing phases. In our tests, the formation energies of CoSb, Co₂P, Zr₂Co, HfCo₂, FeGe, FeSi and Cr₃Si lay about 0.1 to 0.2 eV per atom above measured ones, but those of Pt's alloys with Cr or Fe (CrPt₃, FePt, FePt₃ and Fe₃Pt) lay about as far below.", "r²SCAN can give a metal moments that are too large, or that the real one lacks, and can choose the wrong order."], "structure": {"cell": {"a": 2.599, "b": 8.678, "c": 8.961}, "sites": [["Fe", "8l", 0, 0.3461, 0.318], ["Ni", "2a", 0, 0, 0], ["Ni", "4g", 0, 0.3004, 0], ["Ni", "4i", 0, 0, 0.3625]], "relaxed_in": "r²SCAN", "before_relaxation": {"source": "a calculated one from the Alexandria database", "space_group": "Immm", "cell": {"a": 2.553, "b": 8.954, "c": 8.963}, "sites": [["Fe", "8l", 0, 0.3507, 0.3127], ["Ni", "2a", 0, 0, 0], ["Ni", "4g", 0, 0.2962, 0], ["Ni", "4i", 0, 0, 0.367]]}}, "values": {"formation_energy_eV_per_atom": -0.022, "energy_above_hull_meV_per_atom": 88, "cohesive_energy_eV_per_atom": 4.68, "band_gap_eV": 0.0, "states_at_fermi_level_per_eV_per_atom": 0.68, "unenhanced_sommerfeld_coefficient_mJ_per_K2_per_mol_of_atoms": 1.6, "density_g_per_cm3": 8.49, "volume_Å3_per_atom": 11.23, "magnetic_order": "ferromagnetic", "kind_of_order_is_decided_in_this_method": true, "net_moment_μB_per_formula_unit": 15.22, "dimensions_of_bonding": 3, "is_polar": false, "nearest_neighbours_Å": {"Fe–Fe": 2.44, "Fe–Ni": 2.44, "Ni–Ni": 2.46}, "neighbours": {"Fe": "5 Fe (2 at 2.44, 2 at 2.60 and 1 at 2.67 Å) and 7 Ni (6 at 2.44 to 2.48 and 1 at 2.88 Å)", "Ni1": "8 Fe at 2.48 Å and 4 Ni (2 at 2.60 and 2 at 2.61 Å) [cuboctahedron]", "Ni2": "6 Fe (4 at 2.44 and 2 at 2.88 Å) and 7 Ni (4 at 2.49, 2 at 2.60 and 1 at 2.61 Å)", "Ni3": "7 Ni (1 at 2.46, 4 at 2.49 and 2 at 2.60 Å) and 4 Fe at 2.47 Å"}, "lowest_mixture_of_other_formulas": [{"formula": "FeNi", "space_group": "P4/mmm", "share_of_atoms": 0.778, "formation_energy_eV_per_atom": -0.105, "structure_is_from": "the Materials Project"}, {"formula": "FeNi3", "space_group": "Pm-3m", "share_of_atoms": 0.222, "formation_energy_eV_per_atom": -0.13, "structure_is_from": "the Materials Project"}], "energy_above_that_mixture_meV_per_atom": 88}, "notes_on_the_results": {"notes": ["Another structure of this formula, one from Alexandria in space group I4/mmm, lies 58 meV per atom below the crystal. That structure has a formation energy of −0.080 eV per atom and 11.2 Å³ per atom, and is listed with 9 atoms in its primitive cell. On its own mesh of k-points, that structure's gap is zero in r²SCAN."]}, "run_times": {"relaxation_and_ground_state": ["The learned potential PET-OMat, first guess at the structure, which DFT may not use (9 atoms): 17 s on 4 vCPUs (AMD EPYC).", "r²SCAN single point, 7 runs (9 atoms): from 9 s (81 k-points, spin-polarised) to 32 s (576 k-points, spin-polarised, light settings) on 4 vCPUs (AMD EPYC), summing to 2.7 min.", "r²SCAN single point, 16 runs (spin-polarised): from 11 s (9 atoms, 576 k-points, light settings) to 42 s (36 atoms, 144 k-points, light settings) on 16 vCPUs (AMD EPYC), summing to 6.3 min.", "r²SCAN relaxation, 4 runs (spin-polarised): from 15 s (9 atoms, 375 k-points, 2 steps) to 36 s (9 atoms, 375 k-points, 10 steps) on 16 vCPUs (AMD EPYC), summing to 1.7 min.", "r²SCAN single point with band energies (9 atoms, 1,029 k-points, bands at 378 k-points, spin-polarised): 25 s on 16 vCPUs (AMD EPYC).", "Together these used 2.5 vCPU-hours."]}}